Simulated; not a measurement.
{"formula": "PtOF2", "space_group": "Pca2_1", "property": "Raman spectrum", "method": {"name": "harmonic modes at Γ, from force constants by displacements in r²SCAN+rVV10, and Born charges and Raman tensors by perturbation theory in r²SCAN, with Placzek's formula for a powder's areas at 532 nm and 300 K, off resonance", "program": "The DFT code, with our own scripts for the modes, their symmetries and their areas", "known_error": "In our tests on 40 insulators, half of 110 measured Raman lines were met within 1.4%, and nine in ten within 7%; the line of largest area was the one that is measured strongest in 8 of 10 crystals (whose spectra we took from memory), and no efficiency was set against a measured one."}, "notes": ["Strongest means of largest area. Widths aren't calculated, and a narrow line may stand taller.", "Only a few kinds of bond are examined in naming a mode's motion, so it may also stretch others.", "Polar modes are given at their transverse frequencies, with only the Raman area that is scattered within about 15 cm⁻¹ of those. Their longitudinal and oblique waves scatter at other frequencies, and are left out of the lines, the total and the shares.", "Stability away from Γ wasn't calculated.", "The values leave out spin–orbit coupling.", "The remaining notes are on the crystal's structure and ground state.", "With spin–orbit coupling a gap in r²SCAN+rVV10 is usually too narrow, so it needn't be nearer the real one than the gap without."], "caution": "Some of these results are doubtful; see the notes after them.", "values": {"lines_allowed_by_symmetry": 45, "strongest_line_cm-1": 651, "strongest_line_percent_of_area": 21, "strongest_line_efficiency_1e-9_per_cm_per_sr": 950, "total_efficiency_1e-9_per_cm_per_sr": 4400, "lines": [{"frequency_cm-1": 97, "symmetry": "B2", "area_percent_of_strongest": 2, "kinetic_energy_and_motion": "Pt 59%, F 35%"}, {"frequency_cm-1": 106, "symmetry": "A2", "area_percent_of_strongest": 8, "kinetic_energy_and_motion": "Pt 57%, F 40%"}, {"frequency_cm-1": 152, "symmetry": "B1", "area_percent_of_strongest": "<1", "kinetic_energy_and_motion": "Pt 79%, F 16%"}, {"frequency_cm-1": 161, "symmetry": "A2", "area_percent_of_strongest": "<1", "kinetic_energy_and_motion": "Pt 87%"}, {"frequency_cm-1": 163, "symmetry": "A1", "area_percent_of_strongest": 12, "kinetic_energy_and_motion": "Pt 51%, F 29%, O 20%"}, {"frequency_cm-1": 169, "symmetry": "B2", "area_percent_of_strongest": 6, "kinetic_energy_and_motion": "F 77%"}, {"frequency_cm-1": 170, "symmetry": "A1", "area_percent_of_strongest": 23, "kinetic_energy_and_motion": "F 66%, Pt 32%"}, {"frequency_cm-1": 170, "symmetry": "A1", "area_percent_of_strongest": 17, "kinetic_energy_and_motion": "F 65%, Pt 32%"}, {"frequency_cm-1": 203, "symmetry": "B1", "area_percent_of_strongest": 2, "kinetic_energy_and_motion": "F 85%"}, {"frequency_cm-1": 204, "symmetry": "A2", "area_percent_of_strongest": "<1", "kinetic_energy_and_motion": "Pt 79%, F 20%"}, {"frequency_cm-1": 205, "symmetry": "A1", "area_percent_of_strongest": 27, "kinetic_energy_and_motion": "Pt 39%, F 37%, O 24%"}, {"frequency_cm-1": 206, "symmetry": "B2", "area_percent_of_strongest": 2, "kinetic_energy_and_motion": "F 75%, Pt 23%"}, {"frequency_cm-1": 220, "symmetry": "B1", "area_percent_of_strongest": 8, "kinetic_energy_and_motion": "Pt 49%, O 26%, F 25%"}, {"frequency_cm-1": 227, "symmetry": "A2", "area_percent_of_strongest": "<1", "kinetic_energy_and_motion": "F 54%, Pt 34%"}, {"frequency_cm-1": 233, "symmetry": "B1", "area_percent_of_strongest": 12, "kinetic_energy_and_motion": "O 35%, F 33%, Pt 32%"}, {"frequency_cm-1": 238, "symmetry": "A1", "area_percent_of_strongest": 41, "kinetic_energy_and_motion": "O 39%, F 39%, Pt 22%"}, {"frequency_cm-1": 241, "symmetry": "B2", "area_percent_of_strongest": 2, "kinetic_energy_and_motion": "Pt 65%, F 31%"}, {"frequency_cm-1": 244, "symmetry": "A2", "area_percent_of_strongest": 2, "kinetic_energy_and_motion": "F 66%, O 22%"}, {"frequency_cm-1": 253, "symmetry": "B2", "area_percent_of_strongest": 2, "kinetic_energy_and_motion": "O 61%, Pt 20%, F 19%"}, {"frequency_cm-1": 269, "symmetry": "A2", "area_percent_of_strongest": "<1", "kinetic_energy_and_motion": "F 69%, O 28%"}, {"frequency_cm-1": 272, "symmetry": "B1", "area_percent_of_strongest": "<1", "kinetic_energy_and_motion": "F 75%, Pt 19%"}, {"frequency_cm-1": 283, "symmetry": "B2", "area_percent_of_strongest": 2, "kinetic_energy_and_motion": "F 72%, O 18%"}, {"frequency_cm-1": 284, "symmetry": "A1", "area_percent_of_strongest": 19, "kinetic_energy_and_motion": "F 75%"}, {"frequency_cm-1": 313, "symmetry": "A2", "area_percent_of_strongest": "<1", "kinetic_energy_and_motion": "F 59%, O 34%"}, {"frequency_cm-1": 314, "symmetry": "B1", "area_percent_of_strongest": 2, "kinetic_energy_and_motion": "F 70%, O 24%"}, {"frequency_cm-1": 428, "symmetry": "B2", "area_percent_of_strongest": 2, "kinetic_energy_and_motion": "F 87%; stretches Pt–F"}, {"frequency_cm-1": 429, "symmetry": "A1", "area_percent_of_strongest": 34, "kinetic_energy_and_motion": "F 86%; stretches Pt–F"}, {"frequency_cm-1": 429, "symmetry": "B1", "area_percent_of_strongest": 12, "kinetic_energy_and_motion": "F 92%; stretches Pt–F"}, {"frequency_cm-1": 429, "symmetry": "A2", "area_percent_of_strongest": 3, "kinetic_energy_and_motion": "F 92%; stretches Pt–F"}, {"frequency_cm-1": 507, "symmetry": "B2", "area_percent_of_strongest": 1, "kinetic_energy_and_motion": "F 93%; stretches Pt–F"}, {"frequency_cm-1": 511, "symmetry": "A1", "area_percent_of_strongest": 6, "kinetic_energy_and_motion": "F 93%; stretches Pt–F"}, {"frequency_cm-1": 514, "symmetry": "A2", "area_percent_of_strongest": "<1", "kinetic_energy_and_motion": "F 96%; stretches Pt–F"}, {"frequency_cm-1": 514, "symmetry": "B1", "area_percent_of_strongest": 2, "kinetic_energy_and_motion": "F 96%; stretches Pt–F"}, {"frequency_cm-1": 639, "symmetry": "A2", "area_percent_of_strongest": 7, "kinetic_energy_and_motion": "F 91%; stretches Pt–F"}, {"frequency_cm-1": 644, "symmetry": "B1", "area_percent_of_strongest": 6, "kinetic_energy_and_motion": "F 87%; stretches Pt–F"}, {"frequency_cm-1": 647, "symmetry": "B2", "area_percent_of_strongest": 31, "kinetic_energy_and_motion": "F 88%; stretches Pt–F"}, {"frequency_cm-1": 651, "symmetry": "A1", "area_percent_of_strongest": 100, "kinetic_energy_and_motion": "F 76%, O 15%; stretches Pt–F"}, {"frequency_cm-1": 671, "symmetry": "A1", "area_percent_of_strongest": 34, "kinetic_energy_and_motion": "O 78%, F 18%; stretches Pt–O"}, {"frequency_cm-1": 672, "symmetry": "B1", "area_percent_of_strongest": 6, "kinetic_energy_and_motion": "O 93%; stretches Pt–O"}, {"frequency_cm-1": 675, "symmetry": "A2", "area_percent_of_strongest": "<1", "kinetic_energy_and_motion": "O 95%; stretches Pt–O"}, {"frequency_cm-1": 676, "symmetry": "B2", "area_percent_of_strongest": 7, "kinetic_energy_and_motion": "O 86%; stretches Pt–O"}, {"frequency_cm-1": 701, "symmetry": "A1", "area_percent_of_strongest": 13, "kinetic_energy_and_motion": "O 94%; stretches Pt–O"}, {"frequency_cm-1": 702, "symmetry": "B1", "area_percent_of_strongest": 8, "kinetic_energy_and_motion": "O 95%; stretches Pt–O"}, {"frequency_cm-1": 706, "symmetry": "A2", "area_percent_of_strongest": 2, "kinetic_energy_and_motion": "O 97%; stretches Pt–O"}, {"frequency_cm-1": 715, "symmetry": "B2", "area_percent_of_strongest": 1, "kinetic_energy_and_motion": "O 96%; stretches Pt–O"}], "optical_modes_by_where_symmetry_allows_them": {"Raman": "12A2", "Raman and infrared": "11A1 + 11B1 + 11B2"}, "mean_electronic_permittivity": 5.63}, "structure": {"cell": {"a": 4.895, "b": 7.478, "c": 4.938}, "sites": [["Pt", "4a", 0.007, 0.1625, 0], ["O", "4a", 0.1461, 0.0721, 0.3508], ["F", "4a", 0.1541, 0.3816, 0.1218], ["F", "4a", 0.1644, 0.7339, 0.1675]], "relaxed_in": "r²SCAN+rVV10", "starting_structure": "a calculated one from the Open Quantum Materials Database"}, "ground_state": {"method": "r²SCAN+rVV10", "program": "dft", "energy_above_hull_meV_per_atom": 40, "magnetic_order": "none"}, "notes_on_the_results": {"notes": ["In the vibration at 651 cm⁻¹, with the largest move of an atom taken as 0.1 Å, the first-order changes of length include −0.01 to +0.11 Å for Pt–F (1.89 to 2.02 Å long, and changing most at 1.89) and −0.06 to +0.03 Å for Pt–O (1.97 to 2.04 Å long, and changing most at 2.04).", "For the three strongest lines, the sites with at least 15% of the kinetic energy are: F1 (76%) and O (15%) in the A1 line at 651 cm⁻¹; O (39%), F2 (29%) and Pt (22%) in the A1 line at 238 cm⁻¹; F2 (84%) in the A1 line at 429 cm⁻¹. An element's sites are numbered in the structure's order.", "With a least direct gap of only 1.06 eV in r²SCAN+rVV10, the Raman strengths are rough, and in our test a gap of 1.2 eV gave ZnO the wrong strongest line. They grow fast as a gap narrows, so any error in the gap shows in them, and a laser of 2.33 eV that is near the real gap, or above it, gives other strengths, by resonance.", "The remaining notes are on the crystal's structure and ground state.", "In our tests on compounds of Rh, Ir, Pd, Pt or Au with oxygen or a halogen, so narrow a gap in r²SCAN+rVV10 was typically 45 to 65% narrower than HSE06's, which may itself be too wide."]}, "run_times": {"this_property": ["r²SCAN+rVV10 finite-difference Γ-point phonons with their ground state (16 atoms, 150 k-points): 4.1 min on 16 vCPUs (Intel Xeon).", "r²SCAN DFPT permittivity and Born charges with their ground state (16 atoms, 150 k-points, further k-points of its own for the field's response): 37 s on 16 vCPUs (Intel Xeon).", "r²SCAN DFPT Raman tensors and χ⁽²⁾ with their ground state (16 atoms, 75 k-points, 144-point k-mesh for the density and further k-points of its own for the field's response): 4.6 min on 16 vCPUs (Intel Xeon).", "Together these used 2.5 vCPU-hours."]}}